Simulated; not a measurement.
{"formula": "MoF5", "space_group": "C2/m", "property": "relaxed structure and ground state", "method": {"name": "RPBE", "program": "dft", "in_general": "The crystal is relaxed with density functional theory in a plane-wave PAW code, using RPBE, a GGA functional, with spin. DFT starts from a learned potential's guess (PET-MAD or PET-OMat) where that lies near the starting structure, and from the starting structure too where the guess goes far. A few collinear magnetic orders are tried wherever a moment survives, and the relaxation keeps the starting symmetry unless such an order lowers it. All this is at 0 K, for perfectly ordered crystals, without zero-point energy, spin–orbit coupling, a Hubbard U or long-range dispersion forces."}, "caution": "Some of these results are doubtful; see the notes after them.", "structure": {"cell": {"a": 11.274, "b": 14.897, "c": 6.349, "beta": 81.33}, "sites": [["Mo", "4g", 0, 0.1989, 0], ["Mo", "4i", 0.2434, 0, 0.747], ["F", "4i", 0.1522, 0, 0.5308], ["F", "4i", 0.284, 0, 0.0162], ["F", "8j", 0.0647, 0.1785, 0.2441], ["F", "8j", 0.1101, 0.2859, 0.8881], ["F", "8j", 0.1223, 0.0999, 0.8738], ["F", "8j", 0.1505, 0.4104, 0.3637]], "relaxed_in": "RPBE", "starting_structure": "a calculated one from the Materials Project", "before_relaxation": {"space_group": "C2/m", "cell": {"a": 9.505, "b": 14.109, "c": 5.052, "beta": 96.62}, "sites": [["Mo", "4g", 0, 0.2069, 0], ["Mo", "4i", 0.2596, 0, 0.7422], ["F", "4i", 0.1328, 0, 0.4434], ["F", "4i", 0.3372, 0, 0.0886], ["F", "8j", 0.1055, 0.1878, 0.3192], ["F", "8j", 0.1186, 0.2966, 0.8807], ["F", "8j", 0.1272, 0.1024, 0.8696], ["F", "8j", 0.1272, 0.4053, 0.3667]]}}, "values": {"volume_Å3_per_atom": 21.96, "density_g_per_cm3": 2.41, "formation_energy_eV_per_atom": -2.438, "band_gap_eV": 0.43, "least_direct_gap_eV": 0.45, "magnetic_order": "ferrimagnetic", "net_spin_moment_μB_per_formula_unit": 0.0, "largest_atomic_spin_moment_μB": 0.46}, "notes_on_the_results": {"notes": ["Relaxed MoF₅: space group C2/m, 24 atoms in the primitive cell, 21.96 Å³ per atom, 2.41 g/cm³", "Neighbours: Mo1 and Mo2 have 6 F (4 at 1.83 to 1.86 and 2 at 2.09 to 2.10 Å) [MoF₆ octahedron, uneven bonds, angles 83 to 97°]. F1, F2, F3, F4 and F6 have 1 Mo at 1.83 to 1.86 Å. F5 has 2 Mo at 2.09 and 2.10 Å (179° apart).", "The strongest bonds, judged by their lengths, form separate Mo₄F₂₀ groups, and the shortest contact between those is F–F at 3.36 Å.", "DFT ends in this structure from a learned potential's guess, which lay near the starting structure.", "Formation energy: −2.438 eV per atom, from bcc Mo (space group Im-3m) and F₂ molecules.", "Magnetism: ferrimagnetic, with no net moment. Its opposed Mo moments are equal, as in an antiferromagnet, and it counts as ferrimagnetic only because no symmetry relates their sites. Spins are opposed in all of the Mo1–Mo2 pairs at 4.19 Å and in all at 5.70 Å. The pairs that F bridges at over 140° are Mo–F–Mo at 4.19 Å (179°), all opposed. The moments within atomic spheres, whose radii are about 0.4 of each atom's shortest bond and so grow with it, are Mo1 0.46, Mo2 −0.46, F4 0.06, F6 −0.06 μB.", "No state is clearly lower than this one, of those found from 28 collinear starts. On the structure relaxed from parallel spins, rougher runs with fewer k-points give the states these energies in meV per Mo, by the share of pairs that are opposed: all of Mo1–Mo2 at 4.21 Å, none at 5.70 Å and all of Mo2–Mo2 at 6.14 Å, −34; all of Mo1–Mo2 at 4.21 Å, half at 5.70 Å and all of Mo2–Mo2 at 6.14 Å, −34; all of Mo1–Mo2 at 4.21 Å, all at 5.70 Å and all of Mo2–Mo2 at 6.14 Å, −34; this order (all of Mo1–Mo2 at 4.21 Å, all at 5.70 Å and none of Mo2–Mo2 at 6.14 Å), −34; parallel, 0. With each relaxed and with the full k-points, this state lies 35 meV per Mo below parallel spins. The list leaves out further states, from −34 up.", "Band gap (RPBE): 0.43 eV, from the top of the valence bands at Γ in the spin of the negative moments to the bottom of the conduction bands at the zone-boundary point k = (0, 1, 0) in the other. The least direct gap within one spin is 0.45 eV, at the zone-boundary point k = (0.5, 0.5, 0.5). Here k is in the reciprocal axes of the conventional cell."], "on_the_method": {"caveats": ["Its layers, chains or molecules are all but unbound in this functional, so its volume probably depends on where the relaxation stopped."]}}, "run_times": {"this_calculation": ["RPBE single point, 12 runs (24 atoms): from 10 s (24 k-points, light settings) to 18 s (24 k-points, spin-polarised, light settings) on 4 vCPUs (AMD EPYC), summing to 2.7 min.", "RPBE single point, 22 runs (spin-polarised): from 6 s (24 atoms, 24 k-points, light settings) to 37 s (48 atoms, 16 k-points, light settings) on 16 vCPUs, summing to 3.9 min.", "RPBE relaxation, 7 runs (spin-polarised): from 11 s (24 atoms, 80 k-points, 2 steps) to 2.3 min (24 atoms, 120 k-points, 20 steps) on 16 vCPUs, summing to 4.2 min.", "RPBE single point with band energies, 2 runs (24 atoms, 96 k-points, spin-polarised): 17 s (bands at 65 k-points) and 25 s (bands at 94 k-points) on 16 vCPUs (AMD EPYC).", "Together these used 2.5 vCPU-hours."]}}